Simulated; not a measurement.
{"formula": "YCu4P3", "space_group": "P4/mmm", "property": "orbital make-up of the electronic states", "method": {"name": "r²SCAN, with Löwdin's projections of the states", "program": "our DFT code", "known_error": "In our tests on 61 crystals, our DFT code and VASP agreed within 0.05 eV on a centre and 1 point on a share nine times in ten, but another choice of orbitals often changes a share by 10 to 60% of itself, and typically moves a centre by 0.1 eV, or by 0.3 for an early metal's d and 0.7 for a metal's p."}, "notes": ["Our DFT code projects the states on free atoms' orbitals, made orthogonal by Löwdin's method, and our own script averages over energy, so counts and shares are approximate.", "A shell's centre is the mean energy of the middle 80% of its filled states, over all its element's atoms, and its marks are the means around their 10% and 90% points. Its count includes its share of the bonds, so a formally empty shell has one too.", "Energies are from the Fermi level, and states are counted down to −12 eV, or −17 for Y 4d and P 3p. A shell may have gaps between its marks, so its centre is a mean and needn't be a level. Weight in a distant band can pull a mark far out, and the centre too.", "Densities of states are of both spins, and are converged to about 5%, except beside narrow peaks and in dips. Those at the Fermi level are averaged over about 0.1 eV, so beside a steep edge they take in its tail.", "The rest of the states lies in shells that aren't named, such as most elements' outer s, or in no orbital, as between the atoms. Most metals' empty p shells aren't projected on, so their neighbours' counts and shares take in part of that weight.", "The d shell of Y is wide enough to take in part of the neighbours' states, so its weight in the filled states and at the Fermi level can be too high."], "structure": {"cell": {"a": 3.959, "c": 7.423}, "sites": [["Y", "1a", 0, 0, 0], ["Cu", "4i", 0, 0.5, 0.3207], ["P", "1b", 0, 0, 0.5], ["P", "2h", 0.5, 0.5, 0.1502]], "relaxed_in": "r²SCAN", "starting_structure": "a calculated one from the Alexandria database"}, "values": {"filled_shells": {"Y 4d": {"electrons_per_atom": 2.3, "centre_eV": -4.11, "lower_mark_eV": null, "upper_mark_eV": -0.9}, "Cu 3d": {"electrons_per_atom": 9.7, "centre_eV": -3.91, "lower_mark_eV": -5.5, "upper_mark_eV": -2.5}, "P 3p": {"electrons_per_atom": 4.1, "centre_eV": -5.15, "lower_mark_eV": -7.8, "upper_mark_eV": -1.3}}, "states_at_the_fermi_level_per_eV_per_atom": 0.14, "mean_states_per_eV_per_atom_in_ranges_from_the_fermi_level": {"−1.5 to 0 eV": 0.27, "−0.3 to 0 eV": 0.2, "0 to 0.3 eV": 0.12, "0 to 1.5 eV": 0.3}, "shares_at_the_fermi_level_percent": {"P 3p": 43, "Cu 3d": 23, "Y 4d": 19, "the rest": 15}, "states_at_the_fermi_level_per_eV_per_atom_of_its_element": {"Y 4d": 0.22, "Cu 3d": 0.065, "P 3p": 0.16}}, "ground_state": {"method": "r²SCAN", "program": "our DFT code", "energy_above_hull_meV_per_atom": 64, "magnetic_order": "none"}, "notes_on_the_results": {"notes": ["Part of Y 4d lies far down, among the s bands, which pull its lower mark down to −10.8 eV, so that isn't given as a value.", "Within 1.5 eV of the Fermi level the density of states, per eV and atom and averaged over about 0.1 eV, is highest (0.47) at +1.30 eV. Within 1.5 eV of the Fermi level it is lowest (0.11) at +0.20 eV."]}, "run_times": {"this_property": ["Our DFT code, r²SCAN single point with density of states (8 atoms, 405 k-points, 2,601-point k-mesh for the density of states): 14 s on 16 vCPUs (Intel Xeon)."]}}